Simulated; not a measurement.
{"formula": "KPuGeO5", "space_group": "C2/c", "property": "Bader charges", "method": {"name": "r²SCAN+U (U = 1 eV on Pu), with Bader's analysis of the density", "program": "our DFT code", "known_error": "In our tests on over 100 crystals, our DFT code's and VASP's mean charges of an element differed by 0.01 e in the median, and by about 0.3 e at most, in perchlorates, where our DFT code's match a calculation with all the electrons."}, "notes": ["Sites are numbered by element in the order of the structure's list, and are given only where an element's atoms differ by 0.05 e or more.", "A Bader charge is not an oxidation state: in a salt it's usually smaller, and in an alloy it also counts how the atoms share the space.", "Our own script averages the atoms' charges, and gives any maximum of the density on a bond between two like atoms of a non-metal or metalloid to those atoms.", "The values leave out spin–orbit coupling.", "The remaining notes are on the crystal's structure and ground state.", "r²SCAN+U can choose the wrong magnetic order, or give one to a crystal that really has none."], "caution": "The crystal's structure or ground state is in some doubt; see the notes after the results.", "values": {"mean_charges_e": {"K": 0.86, "Pu": 2.71, "Ge": 2.46, "O": -1.21}, "charges_of_unlike_sites_e": {"O1": -1.07, "O2": -1.24, "O3": -1.24}, "mean_basin_volumes_Å3": {"K": 18.7, "Pu": 14.9, "Ge": 8.3, "O": 16.5}}, "structure": {"cell": {"a": 7.277, "b": 9.614, "c": 7.844, "beta": 115.14}, "sites": [["K", "4e", 0, 0.3355, 0.25], ["Pu", "4a", 0, 0, 0], ["Ge", "4e", 0, 0.6879, 0.25], ["O", "4e", 0, 0.0674, 0.25], ["O", "8f", 0.0932, 0.2069, 0.6197], ["O", "8f", 0.191, 0.424, 0.9028]], "relaxed_in": "r²SCAN+U (U = 1 eV on Pu)", "starting_structure": "a calculated one from the Alexandria database"}, "ground_state": {"method": "r²SCAN+U", "program": "our DFT code", "energy_above_hull_meV_per_atom": 67, "magnetic_order": "ferromagnetic"}, "notes_on_the_results": {"notes": ["The remaining notes are on the crystal's structure and ground state.", "The ground state's moments on plutonium are the spins alone, without the orbital moments that spin–orbit coupling brings. The real moments on plutonium, and their order, may be quite different, or they may vanish."]}, "run_times": {"this_property": ["Our DFT code, r²SCAN+U single point with Bader charges (16 atoms, 288 k-points, spin-polarised): 2.2 min on 16 vCPUs (Intel Xeon)."]}}